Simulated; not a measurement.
{"series": "adsorption of a growth species, as the face changes (reaction: As₂(g) → As₂*; crystal: AlAs; cover: none)", "what_changes": "the face", "about": "These values are gathered from the members' own records, and the series may have further members that aren't given here. A pair of members is compared in the methods that have both. The methods disagree on it if two put it in opposite orders, each by more than any stated margin, and it's otherwise too close to tell if one is within that margin. Signs are counted likewise. A percentage is null where the mean size is within the margin. Agreement between methods doesn't show that they're right.", "quantities": [{"quantity": "the adsorption energy, in eV", "methods_and_checks": ["Plane-wave PAW DFT on slabs in the DFT code, with no zero-point terms. A learned potential proposed the structures, r²SCAN+rVV10 converged them, and any other method is a single point on those. This sort of step hasn't been checked against measurements. Where 17 of our saddles' energies from the gas were set against experiments, mostly for small molecules on silicon and metals, r²SCAN+rVV10 was off by 0.38 eV on average (70% of their mean size), and too low in 16. On the same structures the error was 0.30 eV (55%) in rev-vdW-DF2, 0.28 eV (51%) in RPBE. RPBE has no dispersion term, so can put a state that dispersion binds, as it does a large adsorbed molecule, far too high. The methods' agreement is therefore also counted without it."], "members": [{"member": "(001)-c(4×4)β", "note": "Its own record lists a doubt. It opens a bond of the surface's as it binds.", "r²SCAN+rVV10": -1.95, "HSE06-D3(BJ)": -2.35, "rev-vdW-DF2": -1.69, "RPBE": -0.98, "ωB97M-V": -1.8}, {"member": "(110)", "r²SCAN+rVV10": -1.49, "HSE06-D3(BJ)": -1.83, "rev-vdW-DF2": -1.37, "RPBE": -0.74, "ωB97M-V": -1.11}], "agreement": {"margin": 0.03, "all methods but RPBE": {"on_each_member's_sign": {"agree": 2, "disagree": 0}, "on_each_pair's_order": {"agree": 1, "disagree": 0}}, "all methods": {"on_each_member's_sign": {"agree": 2, "disagree": 0}, "on_each_pair's_order": {"agree": 1, "disagree": 0}}, "HSE06-D3(BJ) against r²SCAN+rVV10": {"on_each_member's_sign": {"agree": 2, "disagree": 0}, "on_each_pair's_order": {"agree": 1, "disagree": 0}, "mean_difference": -0.37, "mean_absolute_difference_as_percent_of_the_mean_size": 21.5, "mean_absolute_difference_in_changes_between_members_as_percent_of_their_mean_size": 13.0}, "rev-vdW-DF2 against r²SCAN+rVV10": {"on_each_member's_sign": {"agree": 2, "disagree": 0}, "on_each_pair's_order": {"agree": 1, "disagree": 0}, "mean_difference": 0.19, "mean_absolute_difference_as_percent_of_the_mean_size": 11.0, "mean_absolute_difference_in_changes_between_members_as_percent_of_their_mean_size": 30.4}, "ωB97M-V against r²SCAN+rVV10": {"on_each_member's_sign": {"agree": 2, "disagree": 0}, "on_each_pair's_order": {"agree": 1, "disagree": 0}, "mean_difference": 0.265, "mean_absolute_difference_as_percent_of_the_mean_size": 15.4, "mean_absolute_difference_in_changes_between_members_as_percent_of_their_mean_size": 50.0}, "RPBE against r²SCAN+rVV10": {"on_each_member's_sign": {"agree": 2, "disagree": 0}, "on_each_pair's_order": {"agree": 1, "disagree": 0}, "mean_difference": 0.86, "mean_absolute_difference_as_percent_of_the_mean_size": 50.0, "mean_absolute_difference_in_changes_between_members_as_percent_of_their_mean_size": 47.8}}}]}